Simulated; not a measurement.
{"formula": "K3Si(NO3)F6", "space_group": "P6_3/mmc", "property": "spin–orbit splittings at the band edges", "method": {"name": "r²SCAN with spin–orbit coupling", "program": "dft", "known_error": "In our tests on 11 semiconductors with no atom heavier than tellurium, r²SCAN's split-off energies were typically 5% under the measured ones (in Carrier and Wei, arXiv:cond-mat/0403409), while its gaps are usually too narrow, and its spin splittings have had only one test against measurement (Sakano et al., arXiv:1205.3005)."}, "notes": ["The bands, and so the gap, were made self-consistent with spin–orbit coupling, with no atom moved.", "The crystal has an inversion, which with time reversal keeps every level twofold, so no band's spins are split.", "The remaining notes are on the crystal's structure and ground state.", "The gap in r²SCAN is typically 20 to 30% too narrow, by our tests."], "structure": {"cell": {"a": 5.588, "c": 14.282}, "sites": [["K", "2b", 0, 0, 0.25], ["K", "4f", "1/3", "2/3", 0.5902], ["Si", "2a", 0, 0, 0], ["N", "2c", "1/3", "2/3", 0.25], ["O", "6h", 0.4629, 0.9258, 0.25], ["F", "12k", 0.1431, 0.2862, 0.0684]], "relaxed_in": "r²SCAN", "starting_structure": "a calculated one from the Materials Project"}, "values": {"r²SCAN_gap_without_the_coupling_eV": 4.07, "r²SCAN_gap_with_the_coupling_eV": 4.07, "valence_top_at": "Γ", "conduction_bottom_at": "Γ", "valence_spin_splitting_meV": 0, "valence_spin_splitting_coefficient_α_eV_Å": 0, "conduction_spin_splitting_meV": 0, "conduction_spin_splitting_coefficient_α_eV_Å": 0}, "ground_state": {"method": "r²SCAN", "program": "dft", "energy_above_hull_meV_per_atom": 0, "magnetic_order": "none"}, "notes_on_the_results": {"notes": ["Without the coupling, neither edge is a threefold level that lies clear of the other bands, so no split-off energy is given."]}, "run_times": {"this_property": ["r²SCAN+SOC single point with band energies (28 atoms, 32 k-points, with a search for the band edges over many further k-points): 19 s on 16 vCPUs (AMD EPYC)."]}}